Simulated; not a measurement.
{"material": "amorphous Hf₆₂Sc₂₄Al₁₄ oxide", "family": "amorphous high-κ oxides", "design": {"base": "Hf", "second": "Al", "second_percent": 14, "third": "Sc", "third_percent": 24, "fourth": null, "fourth_percent": 0, "nitrogen": 0}, "nominal_atomic_percent": {"Al": 4.98, "Hf": 22.06, "O": 64.41, "Sc": 8.54}, "method": "One cell of this glass, which learned potentials quenched from the melt and DFT then relaxed. One cell's values scatter about the glass's. Springs kept the hot anions from pairing. So fast a quench leaves more disorder than a real glass has, and the composition may really crystallise or unmix. VASP then calculated the cells in r²SCAN+rVV10 at one k-point, without spin. A cell counts as relaxed if no force is over 0.15 eV/Å. A learned potential proposes how the ions follow a strain or a field, and directions in which it slides are pinned. That can leave one cell's modulus a fifth too high. The moduli are Voigt's averages, an upper bound. Neighbours are counted within 1.32 times the cation's usual distance to its three nearest anions, and their means are over the cations. The mean bond length averages each kind of bond's median. The formation energy is from the elements' crystals and molecules, whose runs had their own cutoff and k-meshes, with no correction. The electrons' responses are plain r²SCAN's. The spectrum is of independent electrons on a finer mesh, with the empty bands raised by HSE06's shift. Tauc's line is fitted where α is 30,000 to 200,000 per cm, and no gap is given where it ends well below the cells' lowest transitions. The index is at 633 nm, from ε∞ in a finite field, with that spectrum's dispersion.", "check_against_measurements": {"summary": "Against measurements on dense films and bulk glasses of oxides and oxynitrides, this method's mean error, and its root-mean-square error in a change, were: density 1% low and 5% (45 cases); Young's modulus 18% low and 21% (29 cases); index 1% high and 3% (34 cases); dielectric constant κ 3% low and 37% (76 cases); Tauc gap 13% low and 23% (31 cases, and 1 with no value). Over amorphous materials of all sorts, they were 1% high and 2% for 50 bond lengths, and 1% high and 13% for 53 coordination numbers. No formation energy or thermal conductivity was compared.", "properties": {"density": {"bar": "met", "least_change_taken_as_resolved": "12%"}, "Young's modulus": {"bar": "missed, with an error in a change of 21% (23% among films), against a bar of 11% and 64% for predicting no change", "least_change_taken_as_resolved": "26%"}, "refractive index": {"bar": "missed, with an error in a change of 4.1% among films, against a bar of 3.5% and 19% for predicting no change", "least_change_taken_as_resolved": "7%"}, "dielectric constant κ": {"bar": "missed, with an error in a change of 37% (45% among films), against a bar of 15% and 90% for predicting no change", "least_change_taken_as_resolved": "57%"}, "Tauc gap": {"bar": "missed, with an error in a change of 23%, against a bar of 9% and 39% for predicting no change", "least_change_taken_as_resolved": "26%"}, "mean bond length": {"bar": "missed, with an error in a change of 2.7% among films, against a bar of 2% and 22% for predicting no change", "least_change_taken_as_resolved": "4%"}, "mean coordination number": {"bar": "missed, with an error in a change of 13% (15% among films), against a bar of 10% and 69% for predicting no change", "least_change_taken_as_resolved": "17%"}}}, "atoms_in_the_cell": {"Al": 5, "Hf": 22, "O": 62, "Sc": 7}, "density_g_per_cm3": 7.796, "youngs_modulus_gpa": 155.134, "mean_coordination": 6.206, "mean_bond_length_angstrom": 2.087, "formation_energy_ev_per_atom": -3.67, "static_dielectric_constant": 15.889, "refractive_index": 2.053, "tauc_gap_ev": 5.528, "bulk_modulus_gpa": 145.21, "shear_modulus_gpa": 58.676, "electronic_dielectric_constant": 4.097, "hse06_gap_between_levels_at_gamma_ev": 5.19, "failures": [], "structure_from_the_learned_potential": {"cubic_cell_side_angstrom": 10.473, "positions_angstrom": {"Al": [[0.697, 2.464, 1.231], [6.718, 5.897, 0.112], [5.036, 2.504, 7.693], [0.874, 9.492, 9.43], [7.135, 7.137, 5.548]], "Hf": [[9.21, 7.421, 9.56], [3.2, 6.665, 0.547], [2.343, 6.347, 4.504], [9.808, 9.632, 6.741], [7.13, 4.76, 7.794], [3.849, 9.92, 8.427], [0.639, 8.201, 2.219], [1.549, 6.485, 7.755], [2.87, 10.218, 1.166], [5.836, 1.535, 3.649], [8.743, 0.302, 9.459], [4.56, 6.935, 7.862], [9.699, 5.231, 4.92], [6.01, 1.667, 10.175], [2.644, 3.833, 9.661], [6.692, 9.825, 6.757], [5.099, 7.88, 3.548], [5.717, 8.842, 0.577], [8.232, 3.055, 1.904], [0.307, 5.264, 1.858], [2.639, 10.126, 4.935], [8.228, 2.257, 5.965]], "O": [[8.138, 2.017, 10.366], [6.475, 9.115, 2.473], [1.009, 2.698, 9.98], [8.204, 8.581, 5.952], [9.734, 3.905, 0.746], [0.238, 6.605, 3.623], [3.15, 5.854, 9.011], [3.218, 8.201, 4.483], [6.262, 3.235, 8.86], [2.317, 10.44, 9.655], [4.79, 3.258, 3.729], [5.494, 0.796, 8.046], [5.778, 5.854, 9.077], [6.51, 0.805, 5.38], [2.276, 1.597, 1.573], [1.446, 4.159, 7.922], [8.155, 5.527, 9.483], [1.444, 5.411, 0.178], [9.133, 4.638, 3.067], [6.945, 10.258, 10.214], [5.787, 8.485, 5.33], [2.17, 6.608, 2.361], [10.271, 5.967, 8.606], [8.124, 0.707, 7.463], [9.907, 9.453, 0.055], [3.302, 0.17, 6.674], [1.316, 3.668, 2.428], [2.461, 4.257, 4.661], [9.868, 1.65, 2.146], [4.024, 8.707, 1.935], [8.274, 5.807, 6.123], [1.577, 9.865, 2.838], [5.912, 6.047, 6.511], [7.685, 2.533, 3.878], [0.812, 6.147, 5.923], [6.303, 3.356, 6.368], [3.335, 6.021, 6.39], [7.407, 7.58, 0.365], [3.769, 4.55, 0.883], [4.425, 5.929, 3.865], [6.913, 4.576, 1.304], [10.077, 3.393, 5.501], [1.742, 8.406, 0.474], [3.723, 3.091, 6.665], [4.027, 2.455, 9.318], [5.523, 8.729, 7.931], [7.075, 6.86, 3.777], [5.276, 6.637, 1.323], [9.761, 7.02, 1.149], [8.364, 8.873, 8.43], [9.488, 9.145, 2.975], [0.811, 9.419, 5.423], [1.659, 1.538, 4.665], [4.617, 0.15, 0.202], [8.714, 3.438, 7.669], [2.88, 8.182, 7.718], [4.221, 8.08, 9.863], [4.006, 0.641, 3.582], [9.398, 0.708, 5.376], [6.259, 1.99, 1.71], [0.399, 8.222, 8.272], [0.035, 0.261, 8.328]], "Sc": [[5.141, 4.763, 2.248], [8.079, 7.882, 2.397], [9.998, 4.049, 9.136], [4.604, 4.509, 5.52], [1.681, 3.144, 6.153], [2.769, 2.564, 3.328], [10.359, 0.419, 3.688]]}}, "structure_relaxed_by_dft": {"cubic_cell_side_angstrom": 10.457, "positions_angstrom": {"Al": [[0.693, 2.473, 1.23], [6.707, 5.886, 0.109], [5.033, 2.506, 7.674], [0.876, 9.47, 9.419], [7.112, 7.125, 5.537]], "Hf": [[9.198, 7.407, 9.55], [3.198, 6.659, 0.549], [2.334, 6.332, 4.498], [9.79, 9.604, 6.734], [7.114, 4.761, 7.78], [3.836, 9.925, 8.417], [0.65, 8.19, 2.229], [1.548, 6.472, 7.739], [2.875, 10.209, 1.176], [5.832, 1.523, 3.638], [8.736, 0.309, 9.445], [4.547, 6.936, 7.85], [9.675, 5.224, 4.916], [6.0, 1.673, 10.155], [2.645, 3.828, 9.639], [6.676, 9.812, 6.753], [5.081, 7.863, 3.535], [5.719, 8.833, 0.564], [8.226, 3.05, 1.907], [0.307, 5.261, 1.856], [2.627, 10.107, 4.924], [8.216, 2.244, 5.962]], "O": [[8.132, 2.031, 10.337], [6.468, 9.097, 2.463], [1.015, 2.693, 9.963], [8.192, 8.549, 5.946], [9.731, 3.892, 0.751], [0.236, 6.595, 3.623], [3.149, 5.851, 9.0], [3.207, 8.185, 4.461], [6.249, 3.246, 8.841], [2.308, 10.425, 9.656], [4.786, 3.247, 3.725], [5.492, 0.797, 8.018], [5.772, 5.859, 9.06], [6.509, 0.802, 5.371], [2.266, 1.605, 1.573], [1.441, 4.158, 7.909], [8.144, 5.517, 9.47], [1.454, 5.389, 0.177], [9.104, 4.645, 3.058], [6.936, 10.25, 10.184], [5.772, 8.474, 5.325], [2.157, 6.594, 2.352], [10.264, 5.953, 8.606], [8.117, 0.704, 7.455], [9.892, 9.434, 0.055], [3.283, 0.19, 6.666], [1.302, 3.664, 2.449], [2.467, 4.243, 4.665], [9.85, 1.645, 2.131], [4.014, 8.675, 1.919], [8.25, 5.795, 6.118], [1.577, 9.861, 2.843], [5.892, 6.043, 6.492], [7.682, 2.522, 3.873], [0.8, 6.127, 5.912], [6.284, 3.35, 6.35], [3.319, 6.023, 6.381], [7.399, 7.57, 0.356], [3.768, 4.534, 0.88], [4.407, 5.916, 3.851], [6.907, 4.565, 1.289], [10.064, 3.386, 5.486], [1.742, 8.393, 0.479], [3.709, 3.103, 6.671], [4.032, 2.436, 9.309], [5.5, 8.727, 7.927], [7.045, 6.833, 3.767], [5.277, 6.622, 1.32], [9.757, 7.013, 1.147], [8.351, 8.861, 8.413], [9.474, 9.126, 2.987], [0.811, 9.385, 5.409], [1.656, 1.528, 4.654], [4.615, 0.154, 0.201], [8.699, 3.44, 7.645], [2.866, 8.185, 7.715], [4.216, 8.068, 9.848], [4.002, 0.618, 3.555], [9.396, 0.7, 5.378], [6.254, 1.99, 1.708], [0.4, 8.2, 8.266], [0.046, 0.25, 8.312]], "Sc": [[5.143, 4.745, 2.244], [8.074, 7.864, 2.399], [9.977, 4.035, 9.123], [4.589, 4.503, 5.507], [1.667, 3.129, 6.15], [2.764, 2.572, 3.321], [10.336, 0.426, 3.682]]}}, "run_times": ["melt and quench on the learned potential PET-MAD-S 1.6 (with VASP's single points, to correct its pressure), 6 runs (96 to 104 atoms): 7,097 to 10,346 s each on 4 vCPUs (AMD EPYC).", "r²SCAN+rVV10 relaxation in VASP, 6 runs (96 to 104 atoms): 332 to 1,510 s each on 16 vCPUs (AMD EPYC, Intel Xeon).", "r²SCAN response to a field in VASP, 4 runs (96 to 104 atoms): 1,127 to 2,661 s each on 16 vCPUs (AMD EPYC, Intel Xeon).", "r²SCAN+rVV10 force constants in VASP, 4 runs (96 to 104 atoms): 804 to 1,437 s each on 16 vCPUs (AMD EPYC, Intel Xeon).", "r²SCAN+rVV10 elastic constants in VASP, 6 runs (96 to 104 atoms): 937 to 1,968 s each on 16 vCPUs (AMD EPYC).", "HSE06 levels in VASP, 4 runs (96 to 104 atoms): 311 to 473 s each on 16 vCPUs (AMD EPYC, Intel Xeon).", "r²SCAN optical spectrum in VASP, 4 runs (96 to 104 atoms): 871 to 1,238 s each on 16 vCPUs (AMD EPYC, Intel Xeon)."]}